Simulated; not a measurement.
{"formula": "NiGeTeO6", "space_group": "P-31c", "property": "band gap", "method": {"name": "HSE06, without phonons or spin–orbit coupling, but for the values that name the coupling", "program": "dft", "known_error": "In our tests on 44 magnetic insulators of 3d metals, HSE06 missed the measured gap, mostly an edge of absorption, by 0.7 eV on average, and was usually too wide."}, "notes": ["HSE06's band edges were sought on its k-mesh, at points where the ground state's bands lie at or near their edges, and where its own levels pointed to a narrower gap. So a place that symmetry doesn't fix is usually taken from those bands, and is only rough.", "Excitations within a partly filled d shell can absorb light far below this gap.", "That is with the moments along c, and is only an estimate, since a magnet's band edges may be other states in the two methods.", "Coordinates of k are in the reciprocal axes of the conventional cell.", "The remaining notes are on the crystal's structure and ground state.", "r²SCAN+U can choose the wrong magnetic order, or give one to a crystal that really has none."], "structure": {"cell": {"a": 4.97, "c": 8.908}, "sites": [["Ni", "2b", 0, 0, 0], ["Ge", "2c", "1/3", "2/3", 0.25], ["Te", "2d", "2/3", "1/3", 0.25], ["O", "12i", 0.005, 0.3579, 0.1335]], "relaxed_in": "r²SCAN+U (U = 2.4 eV on Ni)", "starting_structure": "a calculated one from the Alexandria database"}, "values": {"band_gap_eV": 4.05, "gap_type": "indirect", "valence_top_at": "near k = (0.67, −0.33, 0.27)", "conduction_bottom_at": "Γ", "least_direct_gap_eV": 4.47, "least_direct_gap_at": "Γ", "band_gap_with_spin_orbit_eV": 4.05, "sizes_of_the_largest_moments_within_atomic_spheres_μB": {"Ni": 1.77}}, "ground_state": {"method": "r²SCAN+U", "program": "dft", "energy_above_hull_meV_per_atom": 18, "band_gap_eV": 2.91, "band_gap_with_spin_orbit_eV": 2.92, "magnetic_order": "antiferromagnetic"}, "notes_on_the_results": {"notes": ["Spin–orbit coupling doesn't change the gap in r²SCAN+U on this structure, and so is taken not to change HSE06's."]}, "run_times": {"this_property": ["HSE06 single point with band energies (18 atoms, 48 k-points, bands at 3 k-points, spin-polarised): 2.3 min on 16 vCPUs (Intel Xeon)."]}}